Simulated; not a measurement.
{"formula": "Sr7H12Cl2", "space_group": "P-6", "property": "large polarons", "method": {"name": "r²SCAN, by Fröhlich's model and Feynman's solution of it, from the band masses, the Born charges and the vibrations at Γ", "program": "dft", "known_error": "In our tests on six simple semiconductors and halides, the electrons' coupling lay within 20% of the value that follows from measurements in five (listed by Devreese, arXiv:cond-mat/0004497) and was half of it in CuCl (whose measured phonon we took from memory), and holes, edges of d or f bands and compounds of Pb, Bi or Po weren't tested."}, "notes": ["Masses are in electron masses, at the polar phonons' energy from each band edge, and α is the Fröhlich coupling. The model leaves out short-range forces, which can trap a carrier whatever its α.", "Here k is in the reciprocal vectors of the cell that is given.", "The remaining notes are on the crystal's structure and ground state.", "The gap in r²SCAN is typically 20 to 30% too narrow, by our tests."], "values": {"electron_frohlich_coupling": null, "electron_polaron_binding_meV": null, "electron_polaron_mass_m_e": null, "hole_frohlich_coupling": 5.13, "hole_polaron_binding_meV": null, "hole_polaron_mass_m_e": null, "mean_longitudinal_polar_phonon_meV": 87}, "structure": {"cell": {"a": 9.962, "c": 3.933}, "sites": [["Sr", "1a", 0, 0, 0], ["Sr", "3j", 0.4123, 0.1077, 0], ["Sr", "3k", 0.1172, 0.7174, 0.5], ["H", "3j", 0.1188, 0.2766, 0], ["H", "3j", 0.4248, 0.3652, 0], ["H", "3k", 0.0489, 0.4396, 0.5], ["H", "3k", 0.2161, 0.113, 0.5], ["Cl", "1c", "1/3", "2/3", 0], ["Cl", "1f", "2/3", "1/3", 0.5]], "relaxed_in": "r²SCAN", "starting_structure": "a calculated one from the Materials Project"}, "ground_state": {"method": "r²SCAN", "program": "dft", "energy_above_hull_meV_per_atom": 0, "magnetic_order": "none"}, "notes_on_the_results": {"notes": ["ε∞ is 3.62 and ε₀ is 9.13, and 1/ε∞ − 1/ε₀, as a mean over directions, is 0.167. The longitudinal polar modes that screen most lie between 20 and 134 meV. One mean stands for them only roughly.", "Electrons, at H: the conductivity mass is 3.9, and α uses ⟨√m⟩² = 5.4. Summed over the polar modes, α is 5.11, and with a mean phonon of 87 meV the length √(ħ/2mω) is 2.9 Å. The polaron is bound by 480 meV, and its mass is 23. With the band's anisotropy, the coupling is taken to add to the polaron's mass as α = 5.76 would in a round band. By direction and band, the masses run from about 1.7 to 9.4 or more, so one mass stands for them only roughly. The polaron's binding and mass are unsure, and α is rough, since the length is too short for a model that treats the crystal as a continuum. None of these numbers for the electrons counts as a value, since in r²SCAN another valley at a point near k = (0.11, 0.16, 0), or a flat stretch of the band, lies within 0.05 eV of their edge, and the model leaves that out.", "Holes, at Γ: the conductivity mass is 3.8, and α uses ⟨√m⟩² = 5.4, over 2 bands. Summed over the polar modes, α is 5.13, and with a mean phonon of 87 meV the length √(ħ/2mω) is 2.8 Å. The polaron is bound by 482 meV, and its mass is 69. With the band's anisotropy, the coupling is taken to add to the polaron's mass as α = 7.30 would in a round band. The bands' mixing, which is left out, would make the polaron heavier. By direction and band, the masses run from about 1.6 to 17 or more, so one mass stands for them only roughly. The polaron's binding and mass count as no value, and α is rough, since the length is too short for a model that treats the crystal as a continuum."]}, "run_times": {"this_property": ["r²SCAN DFPT Γ-point phonons, permittivity and Born charges with their ground state (21 atoms, 54 k-points, further k-points of its own for the field's response): 53 s on 16 vCPUs (AMD EPYC).", "r²SCAN single point with band energies, 2 runs (21 atoms, 54 k-points): 12 s (bands at 49 k-points) and 14 s (bands at 71 k-points) on 16 vCPUs (AMD EPYC).", "r²SCAN single point with band energies, 3 runs (21 atoms, 54 k-points): from 15 s (bands at 1 k-point) to 17 s (bands at 14 k-points) on 4 vCPUs (AMD EPYC), summing to 48 s.", "Together these used 24 vCPU-minutes."]}}